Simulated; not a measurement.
{"formula": "Ca3PbBr6Cl2", "space_group": "C2/m", "property": "effective masses", "method": {"name": "r²SCAN+rVV10 without spin–orbit coupling or phonons, as the bare bands' conductivity masses, averaged over each edge's carriers at 300 K", "program": "The DFT code and BoltzTraP2 26.3.1", "known_error": "Without spin–orbit coupling, masses in compounds of Tl, Pb, Bi, Po or At can be far off, and in our tests on two lead chalcogenides were about four times the measured ones or more."}, "notes": ["A carrier's mass is the harmonic mean over directions.", "The distance to the next band is the least at one k-point, among the states within 0.1 eV of the edge.", "Spin–orbit coupling on its heavy atoms can change the masses markedly.", "Coordinates of k are in the reciprocal axes of the conventional cell.", "The remaining notes are on the crystal's structure and ground state.", "Without spin–orbit coupling, the gap in r²SCAN+rVV10 of a halide of Tl or Pb is typically about 10% too narrow.", "With spin–orbit coupling a gap in r²SCAN+rVV10 is usually too narrow, so it needn't be nearer the real one than the gap without."], "structure": {"cell": {"a": 14.405, "b": 8.402, "c": 6.266, "beta": 94.19}, "sites": [["Ca", "2a", 0, 0, 0], ["Ca", "4f", 0.25, 0.25, 0.5], ["Pb", "2d", 0, 0.5, 0.5], ["Br", "4i", 0.3337, 0, 0.7578], ["Br", "8j", 0.0946, 0.2426, 0.7676], ["Cl", "4i", 0.1638, 0, 0.2704]], "relaxed_in": "r²SCAN+rVV10", "starting_structure": "a calculated one from the Alexandria database"}, "values": {"electron_mass_mₑ": 0.89, "electron_masses_by_direction_mₑ": {"along b": 0.44, "at 7° from a": 1.4, "at 7° from the normal to the ab plane": 2.9}, "electron_density_of_states_mass_mₑ": 1.4, "effective_density_of_conduction_states_at_300_K_per_cm3": 4.1e+19, "conduction_bottom_at": "zone-boundary point k = (0, 0, 0.5)", "distance_to_the_next_conduction_band_eV": 0.35, "hole_mass_mₑ": 1.7, "hole_masses_by_direction_mₑ": {"at 4° from a": 0.74, "along b": 4.0, "at 4° from the normal to the ab plane": 6.7}, "hole_density_of_states_mass_mₑ": 2.5, "effective_density_of_valence_states_at_300_K_per_cm3": 1e+20, "valence_top_at": "zone-boundary point k = (1, 0, −0.5)", "distance_to_the_next_valence_band_eV": 0.55}, "ground_state": {"method": "r²SCAN+rVV10", "program": "dft", "energy_above_hull_meV_per_atom": 36, "magnetic_order": "none"}, "run_times": {"this_property": ["r²SCAN+rVV10 single point with band energies, 5 runs (12 atoms, 24 k-points): from 9 s (bands at 48 k-points) to 42 s (bands at 320 k-points) on 16 vCPUs (Intel Xeon), summing to 1.9 min.", "BoltzTraP2, band interpolation and Boltzmann transport (12 atoms, 4 bands, 557 irreducible k-points): 4 s on 4 vCPUs (AMD EPYC).", "Together these used 30 vCPU-minutes."]}}